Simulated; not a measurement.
{"formula": "Ba2MgAg3Al4", "space_group": "P-4m2", "property": "plasma frequency and Fermi velocity", "method": {"name": "r²SCAN", "program": "The DFT code and BoltzTraP2 26.3.1", "known_error": "In our tests on 28 metals, its plasma frequencies missed the measured ones by 13% in the median and were mostly too high, most of all in the magnets Fe and FeSn, at 1.7 and 2.6 times the measured."}, "notes": ["BoltzTraP2 interpolated the bands from 544 irreducible k-points. The sums over the Fermi surface are at 300 K, without spin–orbit coupling. The plasma frequency is Drude's, unscreened. All electrons are taken to have one mean free path λ, which isn't calculated. Correlations that make electrons heavier are left out."], "structure": {"cell": {"a": 4.628, "c": 11.404}, "sites": [["Ba", "2g", 0, 0.5, 0.2556], ["Mg", "1a", 0, 0, 0], ["Ag", "1b", 0.5, 0.5, 0], ["Ag", "2g", 0, 0.5, 0.6213], ["Al", "1c", 0.5, 0.5, 0.5], ["Al", "1d", 0, 0, 0.5], ["Al", "2g", 0, 0.5, 0.8624]], "relaxed_in": "r²SCAN", "starting_structure": "a calculated one from the Alexandria database"}, "values": {"plasma_frequency_eV": 4.15, "rms_fermi_velocity_1e5_m_per_s": 5.1, "resistivity_times_mean_free_path_1e-16_ohm_m2": 15.3, "lowest_plasma_frequency_eV": 3.33, "highest_plasma_frequency_eV": 4.51, "resistivity_times_mean_free_path_along_best_axis_1e-16_ohm_m2": 12.3, "resistivity_times_mean_free_path_along_worst_axis_1e-16_ohm_m2": 29.7}, "ground_state": {"method": "r²SCAN", "program": "dft", "energy_above_hull_meV_per_atom": 107, "magnetic_order": "none"}, "notes_on_the_results": {"notes": ["The plasma frequency is 4.51 eV in the ab plane and 3.33 along c, with a root mean square of 4.15. On their own k-mesh, these sums have 0.62 states per eV and atom at the Fermi level.", "The resistivity times λ is 12.3 × 10⁻¹⁶ Ω m² in the ab plane and 29.7 along c, with a harmonic mean of 15.3."]}, "run_times": {"this_property": ["r²SCAN single point with band energies (10 atoms, 196 k-points, bands at 40 k-points): 20 s on 4 vCPUs (AMD EPYC).", "r²SCAN single point with band energies, 6 runs (10 atoms, 196 k-points): from 11 s (bands at 320 k-points) to 27 s (bands at 544 k-points) on 16 vCPUs, summing to 1.8 min.", "BoltzTraP2, band interpolation and Boltzmann transport, 4 runs (10 atoms): from 4 s (7 bands, 40 irreducible k-points) to 7 s (8 bands, 544 irreducible k-points) on 4 vCPUs (Intel Xeon), summing to 22 s.", "Together these used 32 vCPU-minutes."]}}